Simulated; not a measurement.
{"formula": "Mg2CuZn", "space_group": "Cmcm", "property": "Bader charges", "method": {"name": "r²SCAN, with Bader's analysis of the density", "program": "our DFT code", "known_error": "In our tests on over 100 crystals, our DFT code's and VASP's mean charges of an element differed by 0.01 e in the median, and by about 0.3 e at most, in perchlorates, where our DFT code's match a calculation with all the electrons."}, "notes": ["A Bader charge is not an oxidation state: in a salt it's usually smaller, and in an alloy it also counts how the atoms share the space.", "Our own script averages the atoms' charges, and gives any maximum of the density on a bond between two like atoms of a non-metal or metalloid to those atoms.", "Electrons between the atoms, as in an electride, count as an atom's unless the density has a maximum there."], "values": {"mean_charges_e": {"Mg": 1.5, "Cu": -2.19, "Zn": -0.81}, "mean_basin_volumes_Å3": {"Mg": 6.8, "Cu": 30.5, "Zn": 22.0}}, "structure": {"cell": {"a": 8.124, "b": 6.636, "c": 4.902}, "sites": [["Mg", "8g", 0.1844, 0.3487, 0.25], ["Cu", "4c", 0, 0.6758, 0.25], ["Zn", "4a", 0, 0, 0]], "relaxed_in": "r²SCAN", "starting_structure": "a calculated one from the Alexandria database"}, "ground_state": {"method": "r²SCAN", "program": "our DFT code", "energy_above_hull_meV_per_atom": 23, "magnetic_order": "none"}, "run_times": {"this_property": ["Our DFT code, r²SCAN single point with Bader charges (8 atoms, 640 k-points): 28 s on 4 vCPUs (AMD EPYC)."]}}